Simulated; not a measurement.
{"formula": "Y2HfCo9", "space_group": "R-3m", "property": "electric field gradients and quadrupole couplings", "method": {"name": "r²SCAN", "program": "dft", "known_error": "In our tests on 74 crystals, none a known magnet or with a U, 83 quadrupole couplings lay typically 10% from the measured ones, but small ones can be far off, and in four salts with nearly degenerate d orbitals Fe's Mössbauer splittings were mostly 1.6 to 3 times too large."}, "notes": ["The gradients are for atoms at rest. Vzz is the tensor's principal value of largest size. A coupling is the size of eQVzz/h, for the isotope's tabulated quadrupole moment Q (Stone, IAEA, INDC(NDS)-0833, 2021). A site's number counts its element's sites in the structure's order.", "Spin–orbit coupling is left out, which can move the gradients at and beside Hf. In our tests it moved some heavy elements' by next to nothing, and Bi's in Bi₂Se₃ by over half.", "The gradients are those of the magnetic state, whose order, uneven filling of the orbitals or slight distortion can give a site a gradient or an asymmetry that the structure's symmetry forbids. Where it makes a site's atoms differ, the largest is given. An NQR line leaves out the hyperfine field of that order, which would split it.", "The remaining notes are on the crystal's structure and ground state.", "r²SCAN puts the magnetic metals Cr, Fe and Co too low in energy beside many of their compounds, so one that has been made can seem unstable, most of all where that element is among its competing phases.", "r²SCAN can give a metal moments that are too large, or that the real one lacks, and can choose the wrong order."], "caution": "Some of these results are doubtful; see the notes after them.", "values": {"sites": {"Y": {"Vzz_1e21_V_per_m2": -1.5, "asymmetry": 0.0}, "Hf": {"Vzz_1e21_V_per_m2": 20.8, "asymmetry": 0.0, "isotope": "177Hf", "quadrupole_coupling_size_MHz": 1693, "highest_NQR_line_MHz": 363}, "Co1": {"Vzz_1e21_V_per_m2": -4.24, "asymmetry": 0.0, "Vzz_axis": "along c", "isotope": "59Co", "quadrupole_coupling_size_MHz": 43.1, "highest_NQR_line_MHz": 9.24}, "Co2": {"Vzz_1e21_V_per_m2": -2.67, "asymmetry": 0.0, "Vzz_axis": "along c", "isotope": "59Co", "quadrupole_coupling_size_MHz": 27.1, "highest_NQR_line_MHz": 5.81}, "Co3": {"Vzz_1e21_V_per_m2": 4.97, "asymmetry": 0.78, "Vzz_axis": "at right angles to c", "isotope": "59Co", "quadrupole_coupling_size_MHz": 50.5, "highest_NQR_line_MHz": 10.1}}}, "structure": {"cell": {"a": 4.899, "c": 24.362}, "sites": [["Y", "6c", 0, 0, 0.1407], ["Hf", "3a", 0, 0, 0], ["Co", "3b", 0, 0, 0.5], ["Co", "6c", 0, 0, 0.3294], ["Co", "18h", 0.1711, 0.8289, 0.2537]], "relaxed_in": "r²SCAN", "starting_structure": "a calculated one from the Alexandria database"}, "ground_state": {"method": "r²SCAN", "program": "dft", "energy_above_hull_meV_per_atom": 99, "magnetic_order": "ferromagnetic"}, "notes_on_the_results": {"notes": ["By Löwdin's projections, Co1's d orbitals hold 7.81 electrons, and dxy + dx²−y² − (dxz + dyz)/2 − dz² is +0.10, with z along the axis of Vzz; Co2's d orbitals hold 7.78 electrons, and dxy + dx²−y² − (dxz + dyz)/2 − dz² is +0.06, with z along the axis of Vzz; Co3's d orbitals hold 7.78 electrons, and dxy + dx²−y² − (dxz + dyz)/2 − dz² is +0.01, with z along the axis of Vzz. These counts move charge from anions to cations, so they compare only between sites with like neighbours, and to about 0.03 electron. A positive imbalance makes Vzz more positive, but uneven p orbitals, which aren't counted, often outweigh it.", "At Y and Hf, a coarser mesh of k-points may change the gradient by up to a quarter, or by 0.04 × 10²¹ V/m² where it is small."]}, "run_times": {"this_property": ["r²SCAN single point with electric field gradients, 2 runs (12 atoms, spin-polarised): 38 s (500 k-points) and 69 s (1,323 k-points) on 16 vCPUs.", "r²SCAN single point (12 atoms, 500 k-points, spin-polarised): 39 s on 16 vCPUs (AMD EPYC).", "Together these used 39 vCPU-minutes."]}}